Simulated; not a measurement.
{"formula": "BaMoO3", "space_group": "Cm", "property": "phonon spectrum", "method": {"name": "harmonic phonons by finite displacements in r²SCAN+U", "program": "Our DFT code for the forces and phonopy 4.13 for the interpolation, with our own scripts for the force constants and sums", "known_error": "In our tests of r²SCAN, 11 of 136 crystals with a measured structure had an imaginary mode, and in 7 crystals whose lowest mode was at 20i to 73i cm⁻¹, VASP's lay within 9 cm⁻¹ of it."}, "notes": ["The force constants are from frozen waves at 6 distinct wavevectors, on a superlattice that is at least 11 Å across.", "The LO–TO splitting is from Born charges and ε∞ found by perturbation theory in our DFT code with PBEsol+U, on the crystal as relaxed in PBEsol+U, with a U of 4.38 eV on Mo, so the longitudinal modes and the highest frequency are less sure than the rest.", "The optical frequencies at Γ are without the shift of the longitudinal modes.", "The zone's boundary is listed only where a wave doubles the cell.", "The dispersion's lines are in the reciprocal axes of the conventional cell, and run from Γ up to the wave that doubles the primitive cell. A point with * is interpolated, which is least sure for the lowest branches, and can make a real mode imaginary. At ζ = 0 the longitudinal modes have their shift for that direction.", "A negative frequency is an imaginary one.", "Wavevectors q are in the reciprocal axes of the conventional cell.", "The remaining notes are on the crystal's structure and ground state.", "The gap in r²SCAN+U may be too narrow, but a U on Mo or W can also open a gap in a crystal that is really a metal.", "r²SCAN+U can choose the wrong magnetic order, or give one to a crystal that really has none.", "With a U, an order of the d orbitals can distort a crystal far more than it really does."], "caution": "Some of these results are doubtful; see the notes after them.", "values": {"has_imaginary_modes": true, "most_imaginary_frequency_cm-1": -228, "most_imaginary_at": "q = (1, 0, 0)", "highest_frequency_cm-1": 703, "optical_frequencies_at_gamma_cm-1": [-125, 54, 64, 66, 74, 81, 82, 96, 99, 104, 112, 118, 119, 137, 188, 188, 218, 220, 224, 226, 261, 272, 280, 293, 300, 321, 326, 342, 375, 388, 389, 390, 482, 520, 523, 536, 546, 551, 597, 613, 643, 669], "highest_longitudinal_frequency_at_gamma_cm-1": 697, "frequencies_at_zone_boundary_cm-1": {"q = (1, 0, 0)": [-228, 48, 53, 64, 67, 77, 84, 87, 96, 99, 110, 113, 120, 134, 152, 157, 161, 163, 182, 194, 203, 209, 233, 241, 257, 288, 298, 324, 330, 350, 361, 372, 388, 406, 422, 468, 478, 523, 542, 553, 571, 617, 628, 655, 676], "q = (1, 0, 1/2)": [-174, 49, 53, 56, 68, 71, 78, 82, 87, 88, 99, 112, 128, 143, 156, 157, 178, 178, 185, 189, 193, 217, 233, 261, 272, 274, 283, 307, 335, 338, 355, 379, 384, 402, 415, 483, 483, 514, 544, 553, 555, 610, 644, 661, 701], "q = (0, 0, 1/2)": [-157, -8, 13, 35, 57, 62, 74, 75, 82, 100, 101, 110, 114, 130, 138, 143, 146, 169, 173, 196, 200, 222, 242, 246, 253, 286, 293, 317, 335, 342, 349, 373, 383, 391, 475, 512, 527, 529, 533, 552, 558, 611, 614, 628, 687], "q = (1/2, 1/2, 0)": [-19, 45, 58, 64, 71, 75, 79, 86, 92, 95, 98, 120, 130, 145, 155, 172, 178, 190, 194, 208, 216, 228, 262, 272, 274, 287, 298, 320, 333, 336, 363, 373, 378, 396, 414, 467, 511, 539, 557, 563, 594, 610, 637, 662, 689], "q = (1/2, 1/2, 1/2)": [18, 48, 63, 65, 73, 78, 84, 88, 92, 99, 107, 125, 136, 143, 157, 163, 167, 182, 195, 199, 217, 227, 255, 262, 275, 287, 305, 314, 328, 343, 367, 375, 381, 397, 412, 472, 507, 544, 566, 572, 595, 607, 619, 651, 703]}, "dispersion_cm-1": {"(ζ, 0, 0)": {"ζ = 0": [-125, 0, 0, 0, 58, 65, 66, 74, 82, 84, 96, 99, 104, 112, 118, 137, 149, 188, 189, 218, 223, 225, 226, 261, 272, 280, 300, 314, 326, 329, 345, 375, 388, 390, 407, 482, 521, 523, 539, 551, 583, 602, 642, 653, 671], "ζ = 1/2*": [-179, 39, 44, 62, 68, 70, 83, 87, 87, 95, 95, 98, 117, 119, 130, 147, 152, 181, 183, 208, 213, 224, 224, 251, 262, 290, 294, 320, 325, 339, 357, 377, 390, 396, 414, 476, 501, 522, 540, 553, 579, 607, 635, 655, 675], "ζ = 1": [-228, 48, 53, 64, 67, 77, 84, 87, 96, 99, 110, 113, 120, 134, 152, 157, 161, 163, 182, 194, 203, 209, 233, 241, 257, 288, 298, 324, 330, 350, 361, 372, 388, 406, 422, 468, 478, 523, 542, 553, 571, 617, 628, 655, 676]}, "(0, ζ, 0)": {"ζ = 0": [-29, 0, 0, 0, 54, 66, 73, 77, 81, 82, 97, 99, 112, 116, 119, 129, 182, 188, 196, 218, 220, 224, 255, 262, 272, 293, 294, 300, 321, 334, 342, 375, 387, 389, 390, 486, 520, 536, 546, 548, 597, 613, 643, 662, 669], "ζ = 1/2*": [-32, 43, 50, 65, 70, 78, 82, 86, 92, 100, 115, 119, 133, 141, 147, 161, 180, 191, 199, 210, 215, 217, 264, 267, 276, 288, 296, 327, 334, 336, 362, 368, 380, 388, 414, 472, 508, 537, 558, 568, 592, 608, 632, 662, 697], "ζ = 1": [-228, 48, 53, 64, 67, 77, 84, 87, 96, 99, 110, 113, 120, 134, 152, 157, 161, 163, 182, 194, 203, 209, 233, 241, 257, 288, 298, 324, 330, 350, 361, 372, 388, 406, 422, 468, 478, 523, 542, 553, 571, 617, 628, 655, 676]}, "(0, 0, ζ)": {"ζ = 0": [-125, 0, 0, 0, 64, 65, 71, 74, 82, 93, 96, 99, 104, 112, 118, 119, 137, 188, 188, 218, 221, 224, 226, 261, 272, 280, 295, 318, 326, 336, 343, 377, 388, 390, 482, 507, 523, 524, 537, 547, 551, 599, 614, 643, 682], "ζ = 1/4*": [-141, 15, 19, 53, 55, 59, 73, 74, 80, 99, 100, 106, 108, 114, 120, 126, 141, 186, 187, 207, 208, 222, 235, 251, 260, 286, 295, 318, 335, 337, 343, 375, 387, 390, 478, 510, 526, 527, 534, 551, 554, 604, 613, 637, 685], "ζ = 1/2": [-157, -8, 13, 35, 57, 62, 74, 75, 82, 100, 101, 110, 114, 130, 138, 143, 146, 169, 173, 196, 200, 222, 242, 246, 253, 286, 293, 317, 335, 342, 349, 373, 383, 391, 475, 512, 527, 529, 533, 552, 558, 611, 614, 628, 687]}}, "density_of_states": {"bin_width_cm-1": 40, "percent_of_modes": [1, 11, 13, 8, 7, 7, 6, 6, 7, 7, 2, 2, 3, 5, 4, 4, 2, 2], "percent_imaginary": 2.0}, "mean_frequency_cm-1": null, "zero_point_energy_meV_per_atom": null, "vibrational_entropy_J_per_K_mol_atoms": null, "isochoric_heat_capacity_J_per_K_mol_atoms": null}, "structure": {"cell": {"a": 10.257, "b": 5.889, "c": 8.019, "beta": 115.58}, "sites": [["Ba", "2a", 0, 0, 0], ["Ba", "2a", 0.2111, 0, 0.6348], ["Ba", "2a", 0.429, 0, 0.2773], ["Mo", "2a", 0.592, 0, 0.7829], ["Mo", "2a", 0.7151, 0, 0.1356], ["Mo", "2a", 0.8324, 0, 0.4936], ["O", "2a", 0.4947, 0, 0.9573], ["O", "2a", 0.7038, 0, 0.6361], ["O", "2a", 0.9329, 0, 0.3142], ["O", "4b", 0.1905, 0.2698, 0.3091], ["O", "4b", 0.234, 0.2636, 0.9662], ["O", "4b", 0.4606, 0.2539, 0.6392]], "relaxed_in": "r²SCAN+U (U = 2.7 eV on Mo)", "starting_structure": "a calculated one from the Open Quantum Materials Database"}, "ground_state": {"method": "r²SCAN+U", "program": "our DFT code", "energy_above_hull_meV_per_atom": 107, "magnetic_order": "antiferromagnetic"}, "notes_on_the_results": {"notes": ["There are imaginary modes at 5 of the 6 wavevectors that were calculated. The lowest calculated mode is 228i cm⁻¹ at the zone-boundary point q = (1, 0, 0). It has 82% of its kinetic energy on O and 17% on Mo. O moves furthest. So the crystal would distort at 0 K, unless zero-point motion prevents it. Heat can make such a structure stable, which harmonic phonons can't show.", "The sums over the modes don't count as values, since they need every mode to be real. With every imaginary mode, which is 2.0% of all, taken as a real one of the same size, the sums over the zone give a mean frequency of 283 cm⁻¹, a zero-point energy of 52.7 meV per atom, and at 298 K an entropy of 26.5 and a heat capacity of 20.6 J/(K·mol of atoms).", "The forces are those of its calculated antiferromagnetic order at 0 K.", "Its d or f orbitals are ordered, and how its modes split depends on which of their states the search found.", "The remaining notes are on the crystal's structure and ground state.", "The crystal's relaxation began in space group R-3m with 15 atoms in the primitive cell, and didn't keep that symmetry.", "The crystal lies 107 meV per atom above another structure of this formula, one built by analogy with a form of SrMoO₃, in space group P4/mmm.", "Another structure of this formula, one from the Materials Project in space group P4/mmm, lies 87 meV per atom below the crystal.", "A U works against bonds between atoms of Mo or W, and favours moments in their place: in our tests with r²SCAN, it removed the pairs of MoO₂'s measured structure, and took the real La₂Mo₂O₇ from 9 to 67 meV per atom above the hull. This crystal has such bonds, so its energy above the hull is probably too high. Here such atoms have moments and lie near enough to bond, so those moments, the structure and any gap may be false."]}, "run_times": {"this_property": ["Our DFT code, r²SCAN+U single point, 230 runs (spin-polarised): from 55 s (30 atoms, 144 k-points) to 9.4 min (60 atoms, 72 k-points) on 16 vCPUs, summing to 11 h.", "Our DFT code, PBEsol+U single point, 2 runs (30 atoms, 24 k-points, spin-polarised): 34 to 36 s each on 4 vCPUs (AMD EPYC).", "Our DFT code, PBEsol+U single point (30 atoms, 120 k-points, spin-polarised): 58 s on 16 vCPUs (AMD EPYC).", "Our DFT code, PBEsol+U search for the lowest filling of the orbitals (30 atoms, 9 k-points, spin-polarised, light settings): 2.5 min on 4 vCPUs (AMD EPYC).", "Our DFT code, PBEsol+U relaxation, 2 runs (30 atoms, spin-polarised): 41 s (108 k-points, 2 steps) and 55 s (50 k-points, 9 steps) on 16 vCPUs (AMD EPYC).", "Our DFT code, PBEsol+U single point with band energies, 2 runs (30 atoms, 108 k-points, spin-polarised): 46 s (bands at 29 k-points) and 67 s (bands at 87 k-points) on 16 vCPUs (AMD EPYC).", "Our DFT code, PBEsol+U DFPT permittivity and Born charges with their ground state (30 atoms, 60 k-points, further k-points of its own for the field's response, spin-polarised): 4.2 min on 16 vCPUs (AMD EPYC).", "phonopy, phonon spectrum and thermal properties from given force constants (15 atoms): 7 s on 4 vCPUs (AMD EPYC).", "phonopy, phonon density of states from given force constants (15 atoms): 3 s on 4 vCPUs (AMD EPYC).", "phonopy, phonon dispersion from given force constants (15 atoms): 2 s on 4 vCPUs (AMD EPYC).", "Together these used 174 vCPU-hours."]}}